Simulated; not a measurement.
{"formula": "NiIr2Pt", "space_group": "Pmm2", "property": "magnetocrystalline anisotropy and orbital moments", "method": {"name": "r²SCAN with spin–orbit coupling, in the projected form, by second variation, summed by tetrahedra", "program": "dft", "known_error": "On 20 ferromagnetic metals in our tests, given their measured structures and orders, it had the measured easy direction for 16 and the anisotropy constant within a factor of two for 10, but another order can reverse its sign. r²SCAN has no unique form for spins that can tilt. On 60 random magnets with small cells, in the DFT code but with smearing, older PAW data and coarser k-meshes, the spin–orbit part in its multicollinear form, which we trust less, differed from the projected form's by a median of 21%, and had the other sign for 6. In the projected form, second variation came within 10% of self-consistent runs for 56 of the 58 of those that had both."}, "notes": ["With so heavy an element, second variation can be a third off a self-consistent result.", "The anisotropy is for 0 K, and includes the dipolar energy. We haven't tested the orbital moments against measurements.", "An element's sites are numbered as they come in the structure."], "caution": "The crystal's structure or ground state is in some doubt; see the notes after the results.", "structure": {"cell": {"a": 2.714, "b": 3.76, "c": 5.36}, "sites": [["Ni", "1a", 0, 0, 0], ["Ir", "1a", 0, 0, 0.4828], ["Ir", "1d", 0.5, 0.5, 0.2462], ["Pt", "1d", 0.5, 0.5, 0.7556]], "relaxed_in": "r²SCAN", "starting_structure": "a calculated one from the Alexandria database"}, "values": {"anisotropy_constant_MJ_per_m3": 0.97, "anisotropy_energy_meV_per_magnetic_atom": 0.33, "easy_axis": "c", "hard_axis": "b", "direction_is_clear_of_the_k_point_error": true, "spin_magnetisation_T": 0.18, "orbital_moments_μB": {"spins along c": {"Ni": 0.011, "Ir1": 0.005, "Ir2": 0.003, "Pt": 0.023}, "spins along a": {"Ni": -0.006, "Ir1": 0.012, "Ir2": -0.003, "Pt": 0.022}}}, "ground_state": {"method": "r²SCAN", "program": "dft", "energy_above_hull_meV_per_atom": 72, "magnetic_order": "ferromagnetic", "kind_of_order_is_decided_in_this_method": false}, "notes_on_the_results": {"notes": ["Spin–orbit coupling is added to the collinear state by second variation. In r²SCAN the spin moments within atomic spheres are Ni 0.59, Ir1 0.07, Ir2 0.12, Pt 0.09 μB.", "The easiest direction is c. Spins along a cost 0.332 meV per magnetic atom more, and along b, the hardest, 0.417. The barrier between the first two is K = 0.97 MJ/m³, to within about 0.28 from the k-points and how they are summed.", "In meV per magnetic atom, the energy along a less that along c is made of +0.346 from spin–orbit coupling in second variation with smearing, −0.012 from removing the smearing and −0.002 from the dipolar fields between the atoms (without a sample's shape). Half the change in each element's spin–orbit energy is Ni +0.061, Ir +0.251, Pt −0.119. That splits what two elements cause together equally between them, and would add up to the first part if second order were exact. Here the shares add up to +0.193, which is far from it, so they are at best a rough guide to which element causes the anisotropy.", "Orbital moments are means over a site's atoms, projected on orthogonalised (Löwdin) atomic orbitals, in second variation, and positive where parallel to the atom's spin.", "The anisotropy field 2|K|/M would be 13.9 T and the hardness 6.29, but no field, magnetic hardness or energy product is given as a value where μ₀M is under 0.2 T.", "The dipolar part is summed over the spin density of the run without spin–orbit coupling. It leaves out each atom's field on itself, taking an atom to be all the points that lie nearest to it.", "In its projected form, r²SCAN sees the spin density only along the direction that is being tested, so a tilt of the spins away from that direction has no exchange field.", "By the DFT code's own check, second variation's spin–orbit part may be off even in sign, through terms of higher order in the coupling or too coarse a k-mesh.", "The finest k-mesh has 24,192 points. The directions' energies are summed on it by tetrahedra, which have no smearing but converge more slowly with the k-mesh. The density, the spin and orbital moments and the elements' shares have a Gaussian smearing of 0.1 eV. The PAW data and the cutoff, of 627 eV, are the defaults of the DFT code.", "The remaining notes are on the crystal's structure and ground state.", "The magnetic order is undecided, since the lowest states are too close to rank with confidence. DFT often gives a metal weak moments that the real one lacks, so this one's may not be real."]}, "run_times": {"this_property": ["r²SCAN single point (4 atoms, 896 k-points, spin-polarised): 70 s on 4 vCPUs (Intel Xeon).", "NumPy and SciPy, dipolar sum over the spin density: 2 s on 4 vCPUs (Intel Xeon).", "r²SCAN single point with force-theorem magnetic anisotropy, continued from the converged state, 2 runs (4 atoms, 896 k-points, spin-polarised): 8.8 min (7,168-point k-mesh for the non-self-consistent bands) and 19 min (24,192-point k-mesh for the non-self-consistent bands) on 4 vCPUs (Intel Xeon).", "Together these used 1.9 vCPU-hours."]}}